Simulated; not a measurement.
{"formula": "CdS", "space_group": "Fm-3m", "property": "relaxed structure and formation energy", "method": {"name": "r²SCAN", "program": "dft", "known_error": "On compounds other than oxides and halides in our tests, it missed measured formation enthalpies by 0.06 eV per atom and volumes by 1.6% on average. Its competing phases and elements may have used any of our builds. Put on one zero, their energies agreed within 0.13 meV per atom in nine of ten, but about one magnetic run in fifty ended in another state."}, "notes": ["A learned potential took the relaxation's first steps, and DFT finished it. No distortion of lower symmetry was looked for, except any that an order of spins or orbitals brings, so the crystal may be unstable against one.", "The hull is built from a list of measured and predicted phases of these elements, in the same method. Most of those were relaxed by a learned potential and then loosely by DFT, which in a few left the potential's cell as it was.", "The formation energy is relative to hcp Cd and orthorhombic S₈.", "A real form can lie above another if it is made at high pressure or temperature. DFT can also misrank two forms, as r²SCAN puts rutile above anatase, and hcp Co above bcc."], "values": {"formation_energy_eV_per_atom": -0.729, "energy_above_hull_meV_per_atom": 80, "cohesive_energy_eV_per_atom": 2.74, "band_gap_eV": 0.75, "gap_is_direct": false, "least_direct_gap_eV": 2.39, "density_g_per_cm3": 5.92, "volume_Å3_per_atom": 20.27, "magnetic_order": "none", "dimensions_of_bonding": 3, "is_polar": false, "nearest_neighbours_Å": {"Cd–S": 2.73}, "neighbours": {"Cd": "6 S at 2.73 Å [CdS₆ octahedron]", "S": "6 Cd at 2.73 Å"}, "shortest_distances_of_other_pairs_Å": {"Cd–Cd": 3.86}, "lowest_mixture_of_other_formulas": [{"formula": "CdS2", "space_group": "Pa-3", "share_of_atoms": 0.5, "formation_energy_eV_per_atom": -0.489, "structure_is_from": "the Materials Project"}, {"formula": "Cd2S", "space_group": "P3m1", "share_of_atoms": 0.5, "formation_energy_eV_per_atom": -0.297, "structure_is_from": "the Materials Project"}], "energy_above_that_mixture_meV_per_atom": -336}, "measured": ["Measured on CdS (phase not stated): band gap 2.47 eV (hexagonal, 6mm symmetry).", "Measured on CdS (hexagonal, P63mc): band gap 2.42 eV.", "Measured on CdS (phase not stated): band gap 2.4 eV (bulk crystal).", "Measured on CdS (wurtzite, P63mc): band gap 2.5 eV.", "Measured on CdS (wurtzite, P63mc): band gap 2.42 eV (at Γ).", "Measured on CdS (P63mc): cohesive energy 2.84 eV per atom (heats of formation).", "Measured on CdS (P63mc): cohesive energy 538 kJ/mol, or 2.79 eV per atom (heats of formation).", "Measured on CdS (P63mc): cohesive energy 2.79 eV per atom (heats of formation).", "Measured on CdS (P63mc): density 4.87 g/cm³.", "Measured on CdS (phase not stated): density 4.82 g/cm³ (single crystal, hexagonal, class 6mm).", "Measured on CdS (wurtzite, P63mc): density 4.84 g/cm³.", "Measured on CdS (greenockite, P63mc): formation enthalpy -161.9 kJ/mol (298.15 K).", "Measured on CdS (ZnS type): formation enthalpy -162 kJ/mol.", "Measured on CdS (F-43m): volume 24.81 Å³/atom (diffraction)."], "structure": {"cell": {"a": 5.453}, "sites": [["Cd", "4a", 0, 0, 0], ["S", "4b", 0.5, 0.5, 0.5]], "relaxed_in": "r²SCAN", "before_relaxation": {"source": "a calculated one from the Materials Project", "space_group": "Fm-3m", "cell": {"a": 5.506}, "sites": [["Cd", "4a", 0, 0, 0], ["S", "4b", 0.5, 0.5, 0.5]]}}, "notes_on_the_results": {"notes": ["Through its 6 S, Cd shares edges with 12 Cd, and corners with 6 Cd (Cd–S–Cd 180°).", "The crystal lies 80 meV per atom above another structure of this formula, a measured one (COD 1011054) in space group P6_3mc. That structure has a formation energy of −0.810 eV per atom and 25.4 Å³ per atom, and is listed with 4 atoms in its primitive cell. On its own mesh of k-points, that structure's gap is 1.6 eV in r²SCAN.", "The relaxed crystal is itself among the listed phases, one from the Materials Project, and the Materials Project or the COD lists a sample in its space group.", "No moments survive from a start with parallel spins.", "The band gap is indirect, from L to X. The least direct gap lies at Γ.", "At its size, the gap in r²SCAN is typically 20 to 40% too narrow, by our tests, and can be under half the real one."]}, "run_times": {"relaxation_and_ground_state": ["r²SCAN single point, 3 runs (2 atoms): from 4 s (14×14×14 k-mesh) to 5 s (6×6×6 k-mesh, spin-polarised) on 4 vCPUs (AMD EPYC), summing to 13 s.", "r²SCAN relaxation (2 atoms, 432 k-points, 4 steps): 5 s on 4 vCPUs (AMD EPYC).", "r²SCAN single point with band energies, 4 runs (2 atoms, 8×8×8 k-mesh): from 3 s (bands at 7 k-points) to 5 s (bands at 108 k-points) on 4 vCPUs (AMD EPYC), summing to 16 s.", "Together these used 2.3 vCPU-minutes."]}}